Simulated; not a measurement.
{"formula": "KYSeS", "space_group": "R3m", "property": "refractive index and optical absorption", "method": {"name": "r²SCAN+rVV10 by independent particles, moved to HSE06's gap, without excitons, local fields, phonons or spin–orbit coupling", "program": "dft", "known_error": "In our tests on 54 crystals with direct gaps over 1.2 eV, it missed the refractive index measured below the gap by 3% on average, while Abbe numbers were about a quarter too high, and absorption near the edge was often only half the measured."}, "notes": ["The onsets share the error of HSE06's gap. In our tests on 150 semiconductors to which it gave 1 to 4 eV, HSE06 missed the measured gap by 0.3 eV on average, and was up to about 1 eV too narrow in ionic ones.", "Coordinates of k are in the reciprocal axes of the conventional cell.", "The remaining notes are on the crystal's structure and ground state.", "The gap in r²SCAN+rVV10 is typically 20 to 30% too narrow, by our tests."], "values": {"refractive_index_at_long_wavelengths": 2.2, "electronic_permittivity": 4.85, "refractive_index_at_589_nm": 2.32, "refractive_index_at_589_nm_by_polarisation": {"across c": 2.36, "along c": 2.22}, "birefringence_at_long_wavelengths": 0.102, "birefringence_at_589_nm": 0.136, "abbe_number": 14, "onset_of_direct_absorption_at_1_per_μm_eV": 3.73, "onset_above_band_gap_eV": 0.82, "onset_of_direct_absorption_at_10_per_μm_eV": 3.86, "direct_absorption_at_589_nm_per_μm": 0, "efficiency_of_an_ideal_solar_cell_0.5_μm_thick_by_direct_absorption_percent": 0.3}, "structure": {"cell": {"a": 4.099, "c": 22.245}, "sites": [["K", "3a", 0, 0, 0], ["Y", "3a", 0, 0, 0.4945], ["Se", "3a", 0, 0, 0.2337], ["S", "3a", 0, 0, 0.7629]], "relaxed_in": "r²SCAN+rVV10", "starting_structure": "a calculated one from the Open Quantum Materials Database"}, "ground_state": {"method": "r²SCAN+rVV10", "program": "dft", "energy_above_hull_meV_per_atom": 5, "magnetic_order": "none"}, "notes_on_the_results": {"notes": ["Every transition is moved up by 0.60 eV, which makes the least direct gap 3.73 eV, as in HSE06. The band gap in HSE06 is 2.91 eV, and without phonons nothing is absorbed between the two.", "The transition across r²SCAN+rVV10's least direct gap, at the zone-boundary point k = (0, 0.5, 1), is allowed: its Kane energy 2|p|²/m is 2.00 eV, as a mean over polarisations (3.0 across c and 0.00 along c).", "Some polarisation reaches 1 per μm at 3.73 eV, and at 3.85 eV all of them do, a spread of 0.12 eV. By axis, it is first reached at 3.73 eV across c and 3.85 eV along c.", "Up to 11 eV, the mean ε₂, smoothed by 0.1 eV, has peaks of 8.0 at 4.3 eV, 7.5 at 6.8 eV and 7.6 at 7.8 eV.", "Sunlight (AM1.5G) offers 2.4 mA/cm² above the band gap of 2.91 eV, of which a film 500 nm thick on a mirror, with no reflection at its front, absorbs 0.1 by direct transitions. With only the radiative loss of a perfect absorber with that gap, a film's efficiency would be 0.3%. With so indirect a gap a real film also absorbs with a phonon's help, as silicon does, and could be far more efficient.", "Spin–orbit coupling, which is left out, narrows the band gap by 0.11 eV, but hardly changes the least direct one."]}, "run_times": {"this_property": ["HSE06 single point with band energies (4 atoms, 100 k-points, bands at 2 k-points): 13 s on 16 vCPUs (Intel Xeon).", "r²SCAN+rVV10 single point with independent-particle optics (4 atoms, 196 k-points, 47 bands, k·p interpolation between the k-points): 14 s on 4 vCPUs (AMD EPYC).", "r²SCAN+rVV10 single point with independent-particle optics (4 atoms, 196 k-points, 1 k-point for the optics, 15 empty bands): 10 s on 4 vCPUs (AMD EPYC).", "Together these used 5.1 vCPU-minutes."]}}